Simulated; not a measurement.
{"reaction": "[SnBr2]2 → 2 SnBr2", "what": "Splitting the dimer of tin dibromide, in the gas", "about": "Each species is calculated as one uncharged molecule in vacuum, in its lowest form found, whatever its form in a real solid, liquid or vapour. Molecules are chosen to fill series, and some have never been made.", "series": ["Splitting the dimer of MBr2, in the gas", "Splitting the dimer of SnZ2, in the gas"], "method": {"program": "The DFT code, in Gaussian basis sets, with all electrons and scalar relativity (X2C).", "structures": "Shapes, conformers and spins were searched with the learned potential OrbMol-v2. The lowest few of each spin were then relaxed in PBE0-D3(BJ), which also gave the harmonic vibrations. That used x2c-TZVPPall on C and H, and the energies' basis on other atoms.", "energies": "Single points on those structures, each with a search for lower electronic states, in x2c-TZVPPall (quadruple zeta from K on) with added diffuse functions, and with no counterpoise correction. Open shells are unrestricted, and so is a singlet where that lowers it. Each species has the spin that is lowest in ωB97M-V, which is the main method. ωB97M(2) is a double hybrid.", "CCSD(T)": "On restricted Hartree–Fock orbitals, in x2c-TZVPPall, plus MP2's change on going to x2c-QZVPPall with added diffuse functions. Hf to Hg instead have cc-pwCVTZ-PP and cc-pwCVQZ-PP, with core potentials. The valence is correlated, with any shells just under it, and the rest is frozen. It isn't extrapolated to a complete basis.", "thermal_terms": "An ideal gas at 1 bar, of rigid rotors with PBE0-D3(BJ)'s unscaled harmonic vibrations. The entropy of modes under about 100 cm⁻¹ is damped by Grimme's formula. Only one conformer counts, so entropies and free energies of floppy molecules are rough. All the methods share these terms, and the spin–orbit shift.", "charges_and_bond_orders": "Intrinsic charges and spin populations come from the DFT code's own form of intrinsic atomic orbitals, and bond orders are Wiberg–Mayer indices in similar orbitals.", "spin_orbit_coupling": "Its shift is that of self-consistent two-component PBE0, in a triple-zeta basis with spin–orbit core potentials on heavy atoms. A light degenerate radical has its first-order lowering instead, and a free F, Cl or Br atom has its hydride's shift plus that lowering (an atom's from the DFT code's built-in PBE atom)."}, "check_against_measurements": "On 20 measured enthalpies of splitting dimers (halides of Li, Na, K, Al, Ga, In, Sn and Fe, and Al2Me6), ωB97M-V is off by a mean of 5 kJ/mol (3.1%), and passes the marks that were set beforehand. Its changes between like molecules are 14% off, and 28 of the 28 clear ones have the right sign. The other methods' mean errors are PBE0-D3(BJ) 3.7%, r²SCAN-D4 3.7%, ωB97M(2) 2.9%, CCSD(T) 1.5% on 12. CCSD(T)'s leaves out 2 cases with a free Cu atom or opposed spins, withheld by a rule made after this check showed that such values can be far off.", "check_of_the_search": "Of 139 random reactions that were searched again, with 2.5 times the effort and other random starts, 0 of 263 species and 2 of 32 saddles came out over 4 kJ/mol lower. The largest fall in a barrier was 41 kJ/mol (13%). The reaction enthalpies moved by a mean of 0.1 kJ/mol (0.04%). That leaves out 1 whose repeat hadn't ended.", "products_less_reactants": {"enthalpy_at_298_K_kJ_per_mol": {"ωB97M-V": 105.8, "PBE0-D3(BJ)": 109.5, "r²SCAN-D4": 104.8, "ωB97M(2)": 105.6, "CCSD(T)": 105.1}, "agreement": "The 5 values agree on its sign. They span 5 kJ/mol, or 4% of ωB97M-V's.", "its_parts_kJ_per_mol": {"ωB97M-V electronic energy": 112.5, "spin–orbit shift": -1.8, "PBE0-D3(BJ) zero-point energy": -1.9, "heating to 298 K": -3.0}, "PBE0-D3(BJ)_entropy_at_298_K_J_per_mol_K": 174, "ωB97M-V_Gibbs_energy_at_1_bar_kJ_per_mol": {"298 K": 54, "500 K": 15, "700 K": -24}, "D3(BJ)_dispersion's_part_of_PBE0's_value_kJ_per_mol": 19.8}, "ceilings_on_the_rate": {"method": "A rough ceiling, as no path was searched: the equilibrium constant, times the rate at which the two products would rejoin if every collision of hard spheres 5 Å across did so, and at most kT/h. A barrier to rejoining, a change of spin or the need to line up makes the real rate lower, perhaps by powers of ten. It's the forward rate alone, in the high-pressure limit, so a small molecule at a reactor's pressure can be far slower, and a surface far faster. The rates aren't checked against measurements, and an error of 10 kJ/mol changes one 8-fold at 300 °C. The methods share their entropies, whose error can be tenfold too, and isn't in the spread.", "200 °C": {"log10_of_the_rate_per_s": {"ωB97M-V": 7.0, "PBE0-D3(BJ)": 6.6, "r²SCAN-D4": 7.1, "ωB97M(2)": 7.0, "CCSD(T)": 7.1}, "spread_across_methods_in_powers_of_ten": 0.5, "in_ωB97M-V": {"set_by": "the products' parting", "ΔH_kJ_per_mol": 103, "log10_of_the_prefactor_of_exp(−ΔH/RT)_per_s": 18.3}}, "300 °C": {"log10_of_the_rate_per_s": {"ωB97M-V": 9.1, "PBE0-D3(BJ)": 8.7, "r²SCAN-D4": 9.2, "ωB97M(2)": 9.1, "CCSD(T)": 9.1}, "spread_across_methods_in_powers_of_ten": 0.4, "in_ωB97M-V": {"set_by": "the products' parting", "ΔH_kJ_per_mol": 101, "log10_of_the_prefactor_of_exp(−ΔH/RT)_per_s": 18.3}}, "400 °C": {"log10_of_the_rate_per_s": {"ωB97M-V": 10.6, "PBE0-D3(BJ)": 10.3, "r²SCAN-D4": 10.6, "ωB97M(2)": 10.6, "CCSD(T)": 10.6}, "spread_across_methods_in_powers_of_ten": 0.4, "in_ωB97M-V": {"set_by": "the products' parting", "ΔH_kJ_per_mol": 100, "log10_of_the_prefactor_of_exp(−ΔH/RT)_per_s": 18.3}}}, "species": [{"species": "[SnBr2]2", "name": "tin dibromide dimer", "formula": "Br4Sn2", "spin": "singlet", "starts_relaxed": {"by the learned potential": 48, "by DFT, until clearly higher": 5}, "in_PBE0-D3(BJ)": {"bonds_to_the_centre": [{"ligand": "Br", "count": 1, "distances_Å": {"Sn–Br": 2.554}, "bond_order": 0.89, "relaxed_force_constant_N_per_m": 134, "ligand's_intrinsic_charge_e": -0.36}, {"ligand": "Br", "count": 2, "binds": "bridging", "distances_Å": {"Sn–Br": [2.737, 2.787]}, "sum_of_those_bonds'_orders": 1.13, "ligand's_intrinsic_charge_e": -0.26}, {"ligand": "Br", "count": 1, "distances_Å": {"Sn–Br": 2.53}, "bond_order": 0.95, "relaxed_force_constant_N_per_m": 151, "ligand's_intrinsic_charge_e": -0.35}], "angles_degrees": {"Br–Sn–Br": [86, 93]}, "distance_between_the_centres_Å": 3.743, "bond_order_between_the_centres": 0.04, "centre's_charge_e": {"intrinsic": 0.61, "Bader": 1.11}, "dipole_moment_D": 2.11, "highest_filled_level_eV": -7.43, "orbital_gap_eV": 5.02, "zero_point_energy_kJ_per_mol": 8.7, "entropy_at_298_K_J_per_mol_K": 478, "strongest_harmonic_infrared_bands_[cm⁻¹,km/mol]": [[159, 65], [172, 27], [182, 9], [227, 18], [237, 54]], "atoms_Å": "Sn 0.000 0.000 0.000; Br 1.987 -0.115 -1.600; Br -1.480 -1.733 -1.515; Sn -1.168 0.143 -3.553; Br -3.647 0.328 -4.024; Br -1.215 1.974 -1.451"}}, {"species": "SnBr2", "name": "tin dibromide", "formula": "Br2Sn", "spin": "singlet", "spins_tried": ["singlet", "triplet"], "starts_relaxed": {"by the learned potential": 14, "by DFT, until clearly higher": 6}, "in_PBE0-D3(BJ)": {"bonds_to_the_centre": [{"ligand": "Br", "count": 2, "distances_Å": {"Sn–Br": 2.515}, "bond_order": 1.02, "relaxed_force_constant_N_per_m": 163, "ligand's_intrinsic_charge_e": -0.33}], "angles_degrees": {"Br–Sn–Br": [99]}, "centre's_charge_e": {"intrinsic": 0.65, "Bader": 1.09}, "dipole_moment_D": 2.89, "highest_filled_level_eV": -7.69, "orbital_gap_eV": 4.48, "zero_point_energy_kJ_per_mol": 3.4, "entropy_at_298_K_J_per_mol_K": 326, "strongest_harmonic_infrared_bands_[cm⁻¹,km/mol]": [[241, 82]], "atoms_Å": "Sn 0.000 0.000 0.000; Br -2.287 -0.968 0.400; Br 0.927 -1.776 -1.520"}}], "notes_on_the_results": {"remarks": ["The dimer is bridged by 2 Br."]}, "run_times": ["search over shapes, conformers and spins, with the learned potential OrbMol-v2, 2 runs (3 to 6 atoms): 13 to 82 s each on 4 vCPUs (AMD EPYC).", "PBE0-D3(BJ) relaxations and vibrations, in the DFT code (6 atoms): 1,273 s on 8 vCPUs (AMD EPYC).", "single points in four functionals, with PBE0's charges and bond orders, in the DFT code (6 atoms): 143 s on 8 vCPUs (AMD EPYC).", "PBE0-D3(BJ) relaxations and vibrations, in the DFT code (3 atoms): 282 s on 4 vCPUs (AMD EPYC).", "single points in four functionals, with PBE0's charges and bond orders, in the DFT code (3 atoms): 41 s on 4 vCPUs (AMD EPYC).", "PBE0 single points without and with spin–orbit coupling, in the DFT code (6 atoms): 25 s on 8 vCPUs (AMD EPYC).", "CCSD(T) in a triple-zeta basis, and MP2 in a quadruple-zeta one, in the DFT code (6 atoms): 176 s on 16 vCPUs (AMD EPYC).", "PBE0 single points without and with spin–orbit coupling, in the DFT code (3 atoms): 4 s on 4 vCPUs (AMD EPYC).", "CCSD(T) in a triple-zeta basis, and MP2 in a quadruple-zeta one, in the DFT code (3 atoms): 10 s on 8 vCPUs (AMD EPYC)."]}